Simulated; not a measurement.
{"formula": "K2Pa2PuSe6", "space_group": "C2/m", "property": "magnetic ground state among collinear orders", "method": {"name": "r²SCAN+rVV10", "program": "dft", "known_error": "On compounds of Ce, Yb and the actinides in our tests, it told rightly whether a magnet has a net moment or is an antiferromagnet in 29 of 41, and gave moments to 30 of 43 that have no magnetic order."}, "notes": ["The moments are spins alone, and a site's is that within a sphere whose radius is about 0.4 of its atom's shortest bond.", "A label such as Se1 counts that element's sites, in the structure's order.", "The values with spin–orbit coupling rest on a further run, with no atom moved and the spins started along c. All the others leave it out. A small change in an actinide's spin doesn't show that the coupling matters little.", "The polarisation is averaged over about 0.1 eV.", "Few compounds of Pa have been made, so a missing competing phase is likelier than usual.", "A partly filled 5f shell has several states in r²SCAN, and a calculation can end in one that is up to 0.1 eV per atom above the lowest, with another gap and another ranking of the magnetic orders.", "The moments on protactinium and plutonium are the spins alone, without the orbital moment, which opposes the spin and is usually as large or larger. The real moments on protactinium and plutonium, and their order, may be quite different, or they may vanish. With five 5f electrons plutonium's real moment is about 1 μB at most, and with six it is zero, so a larger spin here doesn't mean a larger real moment.", "r²SCAN+rVV10 can give a metal moments that are too large, or that the real one lacks, and can choose the wrong order."], "caution": "Some of these results are doubtful; see the notes after them.", "values": {"magnetic_order": "ferromagnetic", "kind_of_order_is_decided_in_this_method": false, "net_moment_μB_per_formula_unit": 8.0, "magnetisation_T": 0.26, "site_moments_μB": {"Pa": 1.12, "Pu": 5.13, "Se1": -0.05, "Se2": -0.05}, "spin_polarisation_at_fermi_level_percent": 100, "whole_band_gap_of_the_insulating_spin_eV": 3.05, "with_spin_orbit": {"sizes_of_spin_moments_μB": {"Pa": 1.03, "Pu": 4.91}, "net_spin_moment_μB_per_formula_unit": 7.69}, "without_it_on_the_same_k_points": {"sizes_of_spin_moments_μB": {"Pa": 1.12, "Pu": 5.13}, "net_spin_moment_μB_per_formula_unit": 8.0}, "list_of_orders": [{"order": "parallel spins", "energy_meV_per_magnetic_atom": 0}, {"order": "spins opposed in none of the Pa–Pa pairs at 4.22 Å, none at 4.25 Å and all at 8.01 Å", "energy_meV_per_magnetic_atom": 0.1}, {"order": "spins opposed in half of the Pa–Pa pairs at 4.22 Å, 1/4 at 4.25 Å and all at 8.01 Å", "energy_meV_per_magnetic_atom": 11.2}, {"order": "spins opposed in none of the Pa–Pa pairs at 4.22 Å, all at 4.25 Å and none at 8.01 Å", "energy_meV_per_magnetic_atom": 19.1}, {"order": "spins opposed in all of the Pa–Pa pairs at 4.22 Å, half at 4.25 Å and none at 8.01 Å", "energy_meV_per_magnetic_atom": 23}, {"order": "Pa opposed to Pu", "energy_meV_per_magnetic_atom": 129}]}, "structure": {"cell": {"a": 7.329, "b": 12.743, "c": 8.009, "beta": 107.43}, "sites": [["K", "4g", 0, 0.1647, 0], ["Pa", "4h", 0, 0.3346, 0.5], ["Pu", "2c", 0, 0, 0.5], ["Se", "4i", 0.2727, 0, 0.2908], ["Se", "8j", 0.2375, 0.1716, 0.707]], "relaxed_in": "r²SCAN+rVV10", "starting_structure": "a calculated one from the Alexandria database"}, "ground_state": {"method": "r²SCAN+rVV10", "program": "dft", "energy_above_hull_meV_per_atom": 41}, "notes_on_the_results": {"notes": ["By their coarse meshes of k-points, the list's energies can be several meV off.", "The magnetic order is undecided, since the lowest states are too close to rank with confidence. One of them has opposed spins and no net moment, and the values are for another.", "This is the lowest state found from 14 collinear starts. The list's distances and energies, per Pa or Pu atom, are from rougher runs with fewer k-points, on the structure relaxed from parallel spins. With the full k-points, and relaxed only where that promised a gain, the best other state lies 0.2 meV per Pa or Pu atom higher. The list leaves out further states, from +19.2 up.", "It is a half-metal, with its gap in the minority spin. r²SCAN puts the filled 5f levels of protactinium and plutonium too high and the empty ones too low, which can close a gap, and then makes its magnetic order and spin polarisation unreliable.", "Spin–orbit coupling takes the ground state's density of states at the Fermi level from 0.36 to 0.52 per eV per atom. So large a change may come from a sharp peak, and is then unreliable."]}}